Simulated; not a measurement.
{"formula": "CuGaGeTe4", "space_group": "I-4", "property": "dielectric response", "method": {"name": "r²SCAN perturbation theory for the field, and r²SCAN+rVV10 finite displacements for the vibrations, at 0 K", "program": "dft", "known_error": "In our tests against measurements, in r²SCAN, electronic permittivities over 5, in transition metals' compounds, were typically 16% too high (12 crystals), and static ones under 20 in those compounds were 13% off (10, mostly measured at room temperature)."}, "notes": ["In our tests on crystals that have gaps under 1.5 eV and no Pb or Bi, the electronic permittivity was up to 40% off.", "Our six compounds of Cu had electronic permittivities 15 to 38% too high.", "The indices and the reflectance, at normal incidence, hold well below the gap and above the vibrations, and the polarisability is by Clausius and Mossotti's relation. A single permittivity is a mean over directions, and the single index and the reflectance follow from the mean electronic permittivity. The principal indices are listed lowest first, and the birefringence is their spread.", "Tensors have x along a and y in the plane of a and b, and a Born tensor is that of the atom at its site's listed position, with a row for each direction of the field.", "The listed frequencies are harmonic, at Γ and transverse, with each degenerate set given once. Stability away from Γ wasn't calculated.", "The static permittivity is for a cell that keeps its shape, so it leaves out any part from a piezoelectric strain.", "The remaining notes are on the crystal's structure and ground state.", "r²SCAN+rVV10 puts Cu's and Ag's filled d levels too high, so such a compound's gap is typically 0.6 to 1.1 eV too narrow, and can close.", "With spin–orbit coupling a gap in r²SCAN+rVV10 is usually too narrow, so it needn't be nearer the real one than the gap without."], "caution": "Some of these results are doubtful; see the notes after them.", "values": {"static_permittivity": 15.0, "electronic_permittivity": 13.0, "ionic_permittivity": 2.03, "refractive_index": 3.6, "principal_refractive_indices": [3.585, 3.611, 3.611], "birefringence": 0.026, "reflectance_below_the_gap": 0.32, "electronic_polarisability_Å3_per_formula_unit": 38.7, "static_permittivity_tensor": [[14.7, 0, 0], [0, 14.7, 0], [0, 0, 15.6]], "electronic_permittivity_tensor": [[13.0, 0, 0], [0, 13.0, 0], [0, 0, 12.8]], "born_charges_e": [{"site": "Cu", "mean": 0.6, "tensor": [[0.48, -0.1, 0], [0.1, 0.48, 0], [0, 0, 0.83]]}, {"site": "Ga", "mean": 2.59, "tensor": [[2.46, 0.48, 0], [-0.48, 2.46, 0], [0, 0, 2.84]]}, {"site": "Ge", "mean": 2.37, "tensor": [[2.29, -0.55, 0], [0.55, 2.29, 0], [0, 0, 2.53]]}, {"site": "Te", "mean": -1.39, "tensor": [[-0.86, -0.07, 0.29], [-0.15, -1.75, -0.49], [0.52, -0.27, -1.55]]}], "infrared_active_frequencies_cm-1": [59, 78, 80, 101, 154, 162, 184, 204, 219, 229], "permittivity_that_each_adds": [0.18, 0.06, 0.24, 0.05, 0.09, 0.08, 0.44, 0.44, 0.35, 0.1], "other_optical_frequencies_cm-1": [107, 133, 145], "highest_polar_longitudinal_frequency_cm-1": 232}, "structure": {"cell": {"a": 5.891, "c": 11.668}, "sites": [["Cu", "2a", 0, 0, 0], ["Ga", "2c", 0, 0.5, 0.25], ["Ge", "2b", 0, 0, 0.5], ["Te", "8g", 0.2271, 0.2667, 0.868]], "relaxed_in": "r²SCAN+rVV10", "starting_structure": "a calculated one, made by putting other elements into a structure from the Materials Project or the Crystallography Open Database and relaxing it with the learned potential PET-OMat"}, "ground_state": {"method": "r²SCAN+rVV10", "program": "dft", "energy_above_hull_meV_per_atom": 0, "magnetic_order": "none"}, "notes_on_the_results": {"notes": ["The least direct gap is only 0.79 eV in r²SCAN+rVV10, whose gaps are usually too narrow, so the electronic permittivity and the figures that grow with it may be too large. In our tests r²SCAN's ε∞ was 7% above measurement in GaAs, but 29% in Cu₂O, whose band edge has d states.", "Of the 2.03 that the ions add to the mean permittivity, 0.44 comes from the vibration at 184 cm⁻¹ (kinetic energy 60% Ga and 39% Te), 0.44 from that at 204 cm⁻¹ (52% Ga, 32% Te and 16% Ge) and 0.35 from that at 219 cm⁻¹ (56% Ge, 26% Te and 19% Ga). The lowest vibration that adds 0.1 or more is at 59 cm⁻¹ (72% Te and 14% Cu), and adds 0.18. The polar vibrations' mean frequency, weighted by what each adds and taken over inverse squares, is 119 cm⁻¹.", "The lowest optical vibration's kinetic energy is 72% Te and 14% Cu, and the highest one's 71% Ge and 25% Te.", "Spin–orbit coupling more than halves the gap in r²SCAN+rVV10, so these values, which leave it out, may be far off."]}, "run_times": {"this_property": ["r²SCAN+rVV10 finite-difference Γ-point phonons with their ground state (7 atoms, 200 k-points): 97 s on 16 vCPUs (AMD EPYC).", "r²SCAN DFPT permittivity and Born charges with their ground state (7 atoms, 200 k-points, 600-point k-mesh for the density and further k-points of its own for the field's response): 9.3 min on 4 vCPUs (Intel Xeon 6975P-C).", "Together these used 63 vCPU-minutes."]}}